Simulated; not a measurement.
{"formula": "Fe3Ti(PO4)6", "space_group": "R3", "property": "relaxed structure and formation energy", "method": {"name": "r²SCAN+U (U = 2.5 eV on Fe and 1.4 eV on Ti)", "program": "dft", "known_error": "On oxides and halides with a U in our tests, it missed measured formation enthalpies by 0.03 eV per atom and volumes by 1% on average. Its competing phases and elements may have used one too. Put on one zero, their energies agreed within 0.13 meV per atom in nine of ten, but about one magnetic run in fifty ended in another state."}, "notes": ["A learned potential took the relaxation's first steps, and DFT finished it. No distortion of lower symmetry was looked for, except any that an order of spins or orbitals brings, so the crystal may be unstable against one.", "The hull is built from a list of measured and predicted phases of these elements, in the same method. Most of those were relaxed by a learned potential and then loosely by DFT, which in a few left the potential's cell as it was.", "The energies of the metals with a U, and of O₂, F₂ and Cl₂, each have a shift that is fitted to measured formation enthalpies.", "A label such as Fe1 counts that element's sites, in the structure's order.", "The formation energy is relative to Fe's fitted energy, Ti's fitted energy, black P (measured enthalpies usually start from red P or else from white P, which lies higher) and O₂'s fitted energy.", "r²SCAN+U can choose the wrong magnetic order, or give one to a crystal that really has none."], "caution": "Some of these results are doubtful; see the notes after them.", "values": {"formation_energy_eV_per_atom": -2.065, "energy_above_hull_meV_per_atom": 157, "band_gap_eV": 0.0, "states_at_fermi_level_per_eV_per_atom": 0.25, "unenhanced_sommerfeld_coefficient_mJ_per_K2_per_mol_of_atoms": 0.59, "density_g_per_cm3": 2.77, "volume_Å3_per_atom": 13.83, "magnetic_order": "ferromagnetic", "kind_of_order_is_decided_in_this_method": false, "net_moment_μB_per_formula_unit": 20.0, "dimensions_of_bonding": 3, "is_polar": true, "nearest_neighbours_Å": {"P–O": 1.52, "Ti–O": 1.93, "Fe–O": 1.96}, "neighbours": {"Fe1, Fe2 and Fe3": "6 O at 1.96 to 2.01 Å [FeO₆ octahedron, angles 85 to 94°]", "Ti": "6 O (3 at 1.93 and 3 at 1.94 Å) [TiO₆ octahedron]", "P1 and P2": "4 O at 1.52 to 1.54 Å", "O1 and O7": "1 P at 1.53 Å and 1 Ti at 1.93 to 1.94 Å (P–O–Ti 149 to 160°)", "O2, O3, O4, O5, O6 and O8": "1 P at 1.52 to 1.54 Å and 1 Fe at 1.96 to 2.01 Å (P–O–Fe 144 to 164°)"}, "lowest_mixture_of_other_formulas": [{"formula": "Fe4(P2O7)3", "space_group": "P2_1/c", "share_of_atoms": 0.456, "formation_energy_eV_per_atom": -2.243, "structure_is_from": "the Materials Project"}, {"formula": "TiP2O7", "space_group": "P2_1/c", "share_of_atoms": 0.294, "formation_energy_eV_per_atom": -2.761, "structure_is_by_analogy": true}, {"formula": "FePO4", "space_group": "P-1", "share_of_atoms": 0.176, "formation_energy_eV_per_atom": -2.197, "structure_is_from": "the Materials Project"}, {"formula": "O2", "share_of_atoms": 0.073}], "energy_above_that_mixture_meV_per_atom": 157}, "structure": {"cell": {"a": 8.592, "c": 22.064}, "sites": [["Fe", "3a", 0, 0, 0], ["Fe", "3a", 0, 0, 0.2204], ["Fe", "3a", 0, 0, 0.5044], ["Ti", "3a", 0, 0, 0.7212], ["P", "9b", 0.0495, 0.3791, 0.2802], ["P", "9b", 0.049, 0.6696, 0.7796], ["O", "9b", -0.0024, 0.8147, 0.7713], ["O", "9b", 0.007, 0.821, 0.0566], ["O", "9b", 0.0406, 0.2062, 0.5578], ["O", "9b", 0.0782, 0.2191, 0.2697], ["O", "9b", 0.1348, 0.4819, 0.6188], ["O", "9b", 0.1786, 0.7282, 0.1238], ["O", "9b", 0.1527, 0.4802, 0.3369], ["O", "9b", 0.181, 0.7233, 0.8326]], "relaxed_in": "r²SCAN+U (U = 2.5 eV on Fe and 1.4 eV on Ti)", "before_relaxation": {"source": "a calculated one from the Alexandria database", "space_group": "R3", "cell": {"a": 8.734, "c": 22.435}, "sites": [["Fe", "3a", 0, 0, 0], ["Fe", "3a", 0, 0, 0.2135], ["Fe", "3a", 0, 0, 0.5001], ["Ti", "3a", 0, 0, 0.7147], ["P", "9b", 0.0515, 0.3826, 0.2742], ["P", "9b", 0.0509, 0.6692, 0.774], ["O", "9b", 0.0252, 0.8302, 0.763], ["O", "9b", 0.0259, 0.8289, 0.0519], ["O", "9b", 0.0329, 0.2003, 0.5521], ["O", "9b", 0.0467, 0.2061, 0.2651], ["O", "9b", 0.1549, 0.4686, 0.6165], ["O", "9b", 0.1628, 0.7002, 0.1177], ["O", "9b", 0.1662, 0.4751, 0.3297], ["O", "9b", 0.1702, 0.7091, 0.8289]]}}, "notes_on_the_results": {"notes": ["The states at the Fermi level are averaged over about 0.1 eV. Its bands overlap so little that this average may be what gives it most of them, so they and the Sommerfeld coefficient are only rough.", "Through its 6 O, each Fe shares corners with 6 P. Through its 6 O, Ti shares corners with 6 P. Through its 4 O, each P shares corners with 3 Fe and 1 Ti.", "The FePO₄ in the mixture lies 17 meV per atom below a measured form, which is in space group P3_121 (COD 1518115).", "No other structure of this formula was found to lie lower.", "The magnetic order is undecided, since the lowest states are too close to rank with confidence.", "The gap depends on the order: in r²SCAN+U and on the same k-points, another state, with opposed spins and no net moment, has a gap of 0.20 eV.", "The Fe ions lie on a symmetry axis and, by a rough count from the net moment, may have their d level partly filled. Uniform strains that split it led to no clearly lower state, but no run started from a Jahn–Teller distortion that alternates from ion to ion. So r²SCAN+U could have missed a gap that needs such a distortion, or an order of the orbitals or charges.", "Occupations of the d shells' natural orbitals, out of 1 for each spin, with U = 2.5 eV on Fe and 1.4 eV on Ti: Fe1, majority 0.99 × 5 and minority 0.19 × 2, 0.11, 0.10 × 2; Fe2, majority 0.99 × 5 and minority 0.21 × 2, 0.11, 0.09 × 2; Fe3, majority 0.99 × 5 and minority 0.20 × 2, 0.10 × 3; Ti, majority 0.27 × 2, 0.17 × 3 and minority 0.26 × 2, 0.16 × 2, 0.15.", "The electrons with a U may settle in several states, and this is the lowest that a search found in this cell.", "Any gap is under 0.05 eV, as the valence and conduction bands touch or nearly do.", "The crystal comes out as a metal with its U, which suits insulators: a U favours moments, and an order of charges or orbitals that would open a gap can be missed."]}, "run_times": {"relaxation_and_ground_state": ["The learned potential PET-OMat, first guess at the structure, which DFT may not use (34 atoms): 11 s on 4 vCPUs (AMD EPYC).", "r²SCAN+U single point, 31 runs: from 14 s (34 atoms, 25 k-points, spin-polarised) to 4.5 min (68 atoms, 108 k-points, spin-polarised) on 16 vCPUs (AMD EPYC), summing to 35 min.", "r²SCAN+U single point, 2 runs (34 atoms, 16 k-points, spin-polarised, light settings): 23 to 30 s each on 4 vCPUs (AMD EPYC).", "r²SCAN+U search for the lowest filling of the orbitals, 2 runs (34 atoms, 9 k-points, spin-polarised, light settings): 23 to 79 s each on 4 vCPUs (AMD EPYC).", "r²SCAN+U search for the lowest filling of the orbitals (68 atoms, 4 k-points, spin-polarised, light settings): 3.4 min on 16 vCPUs (AMD EPYC).", "r²SCAN+U relaxation, 7 runs (spin-polarised): from 1.7 min (34 atoms, 98 k-points, 9 steps) to 7.2 min (68 atoms, 24 k-points, 15 steps) on 16 vCPUs (AMD EPYC), summing to 28 min.", "r²SCAN+U single point with band energies, 3 runs (34 atoms, 6×6×6 k-mesh, spin-polarised): from 57 s (bands at 8 k-points) to 2.1 min (bands at 90 k-points) on 16 vCPUs (AMD EPYC), summing to 4.5 min.", "Together these used 19 vCPU-hours."]}}